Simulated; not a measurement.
{"material": "amorphous In₅₃Ga₂₈Sn₁₂Hf₇ oxide", "family": "amorphous oxide semiconductors", "design": {"base": "In", "second": "Sn", "second_percent": 12, "third": "Ga", "third_percent": 28, "fourth": "Hf", "fourth_percent": 7}, "nominal_atomic_percent": {"Ga": 10.79, "Hf": 2.7, "In": 20.42, "O": 61.46, "Sn": 4.62}, "method": "One cell of this glass, which learned potentials quenched from the melt and DFT then relaxed. One cell's values scatter about the glass's. Springs kept the hot anions from pairing. So fast a quench leaves more disorder than a real glass has, and the composition may really crystallise or unmix. VASP then calculated the cells in r²SCAN+rVV10 at one k-point, without spin. A cell counts as relaxed if no force is over 0.15 eV/Å. A learned potential proposes how the ions follow a strain or a field, and directions in which it slides are pinned. That can leave one cell's modulus a fifth too high. The moduli are Voigt's averages, an upper bound. Neighbours are counted within 1.32 times the cation's usual distance to its three nearest anions, and their means are over the cations. The mean bond length averages each kind of bond's median. The formation energy is from the elements' crystals and molecules, whose runs had their own cutoff and k-meshes, with no correction. The electrons' responses are plain r²SCAN's. ε∞ is from our DFT code, by perturbation theory on a 3×3×3 mesh, with the cells as VASP had relaxed them. The ions' part of κ is VASP's, with Born charges from a finite field at one k-point. The spectrum is VASP's, of independent electrons on a 3×3×3 mesh, with the empty bands raised by HSE06's shift. Tauc's line is fitted where α is 30,000 to 200,000 per cm, and no gap is given where it ends well below the cells' lowest transitions. The index is at 633 nm, from our DFT code's ε∞, with that spectrum's dispersion.", "check_against_measurements": {"summary": "Against measurements on dense films and bulk glasses of oxides and oxynitrides, this method's mean error, and its root-mean-square error in a change, were: density 1% low and 5% (45 cases); Young's modulus 18% low and 21% (29 cases); index 1% high and 3% (34 cases); dielectric constant κ 3% low and 37% (76 cases); Tauc gap 13% low and 23% (31 cases, and 1 with no value). Over amorphous materials of all sorts, they were 1% high and 2% for 50 bond lengths, and 1% high and 13% for 53 coordination numbers. No formation energy or thermal conductivity was compared. Those cases had ε∞ from VASP's finite field at one k-point, so the index and κ with our DFT code's ε∞ haven't been compared with measurements.", "properties": {"density": {"bar": "met", "least_change_taken_as_resolved": "12%"}, "Young's modulus": {"bar": "missed, with an error in a change of 21% (23% among films), against a bar of 11% and 64% for predicting no change", "least_change_taken_as_resolved": "26%"}, "refractive index": {"bar": "missed, with an error in a change of 4.1% among films, against a bar of 3.5% and 19% for predicting no change", "least_change_taken_as_resolved": "7%"}, "dielectric constant κ": {"bar": "missed, with an error in a change of 37% (45% among films), against a bar of 15% and 90% for predicting no change", "least_change_taken_as_resolved": "57%"}, "mean bond length": {"bar": "missed, with an error in a change of 2.7% among films, against a bar of 2% and 22% for predicting no change", "least_change_taken_as_resolved": "4%"}, "mean coordination number": {"bar": "missed, with an error in a change of 13% (15% among films), against a bar of 10% and 69% for predicting no change", "least_change_taken_as_resolved": "17%"}}}, "atoms_in_the_cell": {"Ga": 11, "Hf": 3, "In": 21, "O": 64, "Sn": 5}, "density_g_per_cm3": 6.577, "youngs_modulus_gpa": 118.435, "mean_coordination": 5.4, "mean_bond_length_angstrom": 2.084, "formation_energy_ev_per_atom": -1.991, "static_dielectric_constant": 14.818, "refractive_index": 2.084, "bulk_modulus_gpa": 114.894, "shear_modulus_gpa": 44.585, "electronic_dielectric_constant": 4.152, "hse06_gap_between_levels_at_gamma_ev": 2.617, "failures": [], "structure_from_the_learned_potential": {"cubic_cell_side_angstrom": 11.069, "positions_angstrom": {"Ga": [[3.015, 6.482, 6.14], [9.82, 10.003, 1.102], [7.925, 10.196, 6.497], [7.518, 3.966, 3.38], [10.815, 5.988, 7.933], [5.383, 4.531, 8.352], [9.759, 5.752, 4.622], [11.06, 7.768, 10.33], [4.966, 4.006, 5.52], [10.78, 0.383, 7.881], [0.478, 4.559, 11.033]], "Hf": [[2.606, 6.945, 9.266], [1.246, 6.732, 3.101], [0.962, 1.588, 10.531]], "In": [[2.988, 9.451, 4.25], [2.431, 3.625, 7.999], [0.099, 3.264, 5.867], [3.985, 7.739, 1.629], [0.294, 8.376, 6.078], [8.257, 8.677, 9.397], [2.566, 10.319, 7.767], [7.809, 6.305, 6.949], [10.597, 0.219, 4.485], [8.073, 2.646, 6.385], [5.949, 7.151, 3.996], [4.994, 1.159, 7.125], [2.002, 9.932, 0.798], [5.366, 8.267, 7.675], [0.955, 3.614, 2.769], [2.698, 1.536, 4.805], [5.984, 6.567, 10.562], [6.359, 0.761, 4.088], [5.15, 10.366, 10.329], [6.242, 2.543, 0.367], [8.886, 6.504, 1.413]], "O": [[10.364, 7.397, 3.681], [4.828, 2.136, 5.148], [10.312, 1.31, 9.446], [7.106, 9.942, 4.662], [4.743, 7.243, 5.903], [1.557, 3.441, 9.938], [10.082, 1.332, 6.349], [3.378, 8.383, 8.123], [6.378, 4.36, 10.027], [10.069, 6.705, 6.297], [9.241, 4.182, 5.587], [7.649, 7.885, 2.492], [8.545, 10.287, 10.866], [10.074, 7.812, 8.813], [4.241, 3.25, 0.769], [2.881, 0.261, 3.114], [0.473, 4.326, 7.578], [0.401, 2.846, 0.992], [5.749, 4.862, 4.049], [3.325, 4.679, 5.919], [6.414, 4.223, 6.697], [6.93, 0.78, 6.398], [1.039, 9.944, 4.779], [8.771, 10.652, 8.185], [4.458, 2.873, 8.124], [0.824, 5.484, 1.573], [8.886, 5.116, 3.031], [0.534, 2.025, 4.09], [10.242, 8.159, 0.854], [1.514, 6.849, 7.369], [6.136, 8.661, 9.735], [3.639, 5.345, 8.548], [2.045, 7.492, 4.89], [6.144, 6.327, 8.323], [0.754, 6.083, 9.834], [9.512, 9.624, 5.561], [3.934, 6.865, 10.766], [0.555, 9.856, 7.51], [7.694, 2.368, 4.246], [4.616, 10.621, 8.336], [4.062, 9.663, 0.774], [1.876, 2.269, 6.488], [7.404, 8.554, 7.288], [1.993, 8.439, 2.278], [1.583, 0.784, 8.757], [7.975, 6.895, 10.664], [7.811, 6.933, 4.963], [2.761, 0.858, 0.228], [3.187, 5.948, 2.81], [6.54, 3.892, 1.868], [1.647, 8.565, 10.293], [5.621, 1.12, 2.124], [3.067, 3.075, 3.094], [0.507, 5.007, 4.291], [3.525, 10.863, 5.899], [4.675, 8.647, 3.396], [6.322, 0.941, 10.099], [0.245, 10.974, 0.659], [9.706, 4.924, 0.04], [5.592, 6.348, 1.705], [9.015, 5.305, 8.303], [8.324, 2.488, 11.052], [8.094, 2.599, 8.456], [9.494, 10.317, 2.897]], "Sn": [[8.347, 0.94, 9.702], [3.688, 1.557, 1.83], [8.431, 4.143, 9.797], [4.608, 4.63, 2.254], [8.673, 8.712, 3.936]]}}, "structure_relaxed_by_dft": {"cubic_cell_side_angstrom": 11.041, "positions_angstrom": {"Ga": [[3.016, 6.476, 6.154], [9.788, 9.998, 1.098], [7.904, 10.16, 6.488], [7.525, 3.946, 3.392], [10.765, 5.985, 7.922], [5.365, 4.51, 8.345], [9.714, 5.766, 4.606], [0.018, 7.786, 10.297], [4.94, 3.986, 5.515], [10.775, 0.418, 7.851], [0.49, 4.544, 11.012]], "Hf": [[2.597, 6.914, 9.237], [1.243, 6.728, 3.113], [0.975, 1.578, 10.509]], "In": [[2.968, 9.44, 4.245], [2.409, 3.595, 7.977], [0.08, 3.292, 5.843], [3.978, 7.712, 1.632], [0.272, 8.367, 6.062], [8.244, 8.643, 9.367], [2.558, 10.254, 7.782], [7.756, 6.237, 6.904], [10.548, 0.248, 4.467], [8.047, 2.618, 6.369], [5.935, 7.138, 3.992], [4.966, 1.122, 7.115], [2.02, 9.911, 0.797], [5.373, 8.252, 7.655], [0.954, 3.628, 2.774], [2.683, 1.535, 4.795], [5.978, 6.551, 10.544], [6.329, 0.743, 4.062], [5.169, 10.34, 10.334], [6.229, 2.529, 0.37], [8.891, 6.491, 1.403]], "O": [[10.342, 7.412, 3.67], [4.818, 2.116, 5.126], [10.294, 1.333, 9.426], [7.063, 9.898, 4.647], [4.773, 7.183, 5.885], [1.581, 3.435, 9.926], [10.036, 1.357, 6.325], [3.368, 8.302, 8.018], [6.364, 4.338, 10.016], [10.026, 6.698, 6.279], [9.167, 4.188, 5.558], [7.637, 7.882, 2.453], [8.507, 10.263, 10.837], [10.064, 7.792, 8.776], [4.226, 3.259, 0.759], [2.86, 0.269, 3.094], [0.435, 4.301, 7.586], [0.427, 2.828, 1.004], [5.745, 4.844, 4.05], [3.288, 4.659, 5.896], [6.406, 4.21, 6.686], [6.901, 0.76, 6.396], [1.016, 9.939, 4.753], [8.754, 10.621, 8.169], [4.441, 2.853, 8.082], [0.792, 5.493, 1.586], [8.896, 5.093, 2.999], [0.519, 2.04, 4.072], [10.24, 8.158, 0.857], [1.479, 6.823, 7.366], [6.128, 8.632, 9.722], [3.618, 5.322, 8.512], [2.043, 7.489, 4.895], [6.121, 6.31, 8.314], [0.768, 6.082, 9.842], [9.486, 9.618, 5.538], [3.917, 6.834, 10.746], [0.546, 9.84, 7.489], [7.692, 2.32, 4.228], [4.617, 10.54, 8.329], [4.077, 9.626, 0.792], [1.837, 2.256, 6.466], [7.404, 8.508, 7.266], [1.982, 8.423, 2.272], [1.608, 0.799, 8.724], [7.974, 6.869, 10.634], [7.802, 6.904, 4.927], [2.787, 0.851, 0.203], [3.173, 5.927, 2.797], [6.532, 3.862, 1.88], [1.673, 8.606, 10.206], [5.595, 1.102, 2.097], [3.069, 3.082, 3.101], [0.508, 5.013, 4.311], [3.51, 10.83, 5.897], [4.654, 8.626, 3.401], [6.297, 0.954, 10.035], [0.257, 10.952, 0.652], [9.687, 4.89, 0.044], [5.598, 6.333, 1.713], [8.97, 5.292, 8.286], [8.311, 2.464, 0.001], [8.076, 2.589, 8.433], [9.441, 10.338, 2.885]], "Sn": [[8.331, 0.935, 9.674], [3.668, 1.572, 1.819], [8.412, 4.119, 9.776], [4.611, 4.615, 2.262], [8.64, 8.713, 3.909]]}}, "run_times": ["r²SCAN response to a field in our DFT code, 4 runs (101 to 104 atoms): 33 to 41 s each on one H100."]}